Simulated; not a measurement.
{"formula": "CoTe6O13", "space_group": "P-1", "property": "refractive index and optical absorption", "method": {"name": "r²SCAN+U by independent particles, moved to HSE06's gap, without excitons, local fields, phonons or spin–orbit coupling", "program": "dft", "known_error": "We have no test on magnets, and in our tests on 54 other crystals with direct gaps over 1.2 eV, it missed the refractive index measured below the gap by 3% on average."}, "notes": ["In a magnet one shift for all transitions is crude, and those within an ion's own shell, which colour many such crystals, are missing. If p, d or f levels of Te form a band edge, spin–orbit coupling mixes them, which can brighten a weak or forbidden transition, though not one that parity forbids, and can shrink the spread between polarisations.", "Spin–orbit coupling, which is left out, narrows the band gap by an estimated 0.06 eV, and may move the onsets by as much.", "The onsets share the error of HSE06's gap. In our tests on 44 magnetic insulators of 3d metals, HSE06 missed the measured gap, mostly an edge of absorption, by 0.7 eV on average, and was usually too wide.", "Coordinates of k are in the reciprocal axes of the conventional cell.", "The remaining notes are on the crystal's structure and ground state.", "The crystal's structure is within 0.1 Å of space group R-3.", "In our tests on oxides, the gap in r²SCAN with a U missed measured ones by 0.5 eV on average, and was about as often too wide as too narrow.", "r²SCAN+U can choose the wrong magnetic order, or give one to a crystal that really has none.", "With a U, an order of the d orbitals can distort a crystal far more than it really does."], "structure": {"cell": {"a": 8.655, "b": 8.704, "c": 8.712, "alpha": 71.67, "beta": 71.95, "gamma": 71.95}, "sites": [["Co", "2i", 0.2429, 0.2452, 0.2425], ["Te", "2i", 0.03, 0.9204, 0.3236], ["Te", "2i", 0.0779, 0.6768, 0.9721], ["Te", "2i", 0.1683, 0.4857, 0.5584], ["Te", "2i", 0.3252, 0.0276, 0.9213], ["Te", "2i", 0.4383, 0.836, 0.5118], ["Te", "2i", 0.4873, 0.5578, 0.1672], ["O", "2i", 0.0468, 0.3805, 0.1331], ["O", "2i", 0.1031, 0.422, 0.3972], ["O", "2i", 0.1117, 0.8754, 0.8018], ["O", "2i", 0.1257, 0.1981, 0.8873], ["O", "2i", 0.1372, 0.0432, 0.3803], ["O", "2i", 0.1975, 0.6992, 0.4466], ["O", "2i", 0.1985, 0.8859, 0.1252], ["O", "2i", 0.2988, 0.5544, 0.804], ["O", "2i", 0.3821, 0.1329, 0.0449], ["O", "2i", 0.3973, 0.1033, 0.4216], ["O", "2i", 0.4134, 0.4118, 0.4122], ["O", "2i", 0.4209, 0.3969, 0.1033], ["O", "2i", 0.448, 0.195, 0.6997]], "relaxed_in": "r²SCAN+U (U = 2.3 eV on Co)", "starting_structure": "a measured one from the Crystallography Open Database"}, "values": {"refractive_index_at_long_wavelengths": 2.2, "electronic_permittivity": 4.86, "refractive_index_at_589_nm": 2.29, "refractive_index_at_589_nm_by_polarisation": {"at 42° from b": 2.22, "at 48° from c": 2.31, "at 53° from b": 2.32}, "birefringence_at_long_wavelengths": 0.08, "birefringence_at_589_nm": 0.099, "abbe_number": 20, "onset_of_direct_absorption_at_1_per_μm_eV": 3.98, "onset_above_band_gap_eV": 0.06, "onset_of_direct_absorption_at_10_per_μm_eV": 4.28, "direct_absorption_at_589_nm_per_μm": 0, "efficiency_of_an_ideal_solar_cell_0.5_μm_thick_by_direct_absorption_percent": 0.0}, "ground_state": {"method": "r²SCAN+U", "program": "dft", "energy_above_hull_meV_per_atom": 6, "magnetic_order": "antiferromagnetic"}, "notes_on_the_results": {"notes": ["Every transition is moved up by 0.71 eV, which makes the least direct gap 3.94 eV, as in HSE06. The band gap in HSE06 is 3.92 eV, and without phonons nothing is absorbed between the two.", "The transition across r²SCAN+U's least direct gap, at the zone-boundary point k = (0.5, 0.5, 0.5), is forbidden or nearly so: its Kane energy 2|p|²/m is under 0.01 eV. The first transition at that point whose mean Kane energy is 1 eV or more lies 0.94 eV higher.", "Some polarisation reaches 1 per μm at 3.96 eV, and at 4.18 eV all of them do, a spread of 0.22 eV. The first polarisation lies at 52° from b and the last at 32° from a, 78° apart. In between, the strongest absorption falls back to 1.9 per μm, at 4.14 eV.", "Up to 11 eV, the mean ε₂, smoothed, has peaks of 6.2 at 5.3 eV and 6.5 at 6.3 eV.", "The remaining notes are on the crystal's structure and ground state.", "The crystal's relaxation began in space group R-3 with 40 atoms in the primitive cell, and didn't keep that symmetry."]}, "run_times": {"this_property": ["HSE06 single point with band energies (40 atoms, 12 k-points, bands at 6 k-points, spin-polarised): 3.6 min on 32 vCPUs (Intel Xeon).", "r²SCAN+U single point with independent-particle optics, 2 runs (40 atoms, 80 k-points, spin-polarised): 10 min (1 k-point for the optics, 73 empty bands) and 60 min (132 empty bands) on 16 vCPUs (AMD EPYC).", "Together these used 21 vCPU-hours."]}}